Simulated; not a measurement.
{"formula": "Na2ZrSe3", "space_group": "C2/m", "property": "effective masses", "method": {"name": "r²SCAN without spin–orbit coupling or phonons, as the bare bands' conductivity masses, averaged over each edge's carriers at 300 K", "program": "The DFT code and BoltzTraP2 26.3.1", "known_error": "In our tests against HSE06 with spin–orbit coupling, r²SCAN's mean masses were 8% off for the electrons of 12 semiconductors and 13% off for the holes of nine, which were mostly too light."}, "notes": ["A carrier's mass is the harmonic mean over directions.", "The distance to the next band is the least at one k-point, among the states within 0.1 eV of the edge.", "Coordinates of k are in the reciprocal axes of the conventional cell.", "The remaining notes are on the crystal's structure and ground state.", "The gap in r²SCAN is typically 20 to 30% too narrow, by our tests."], "values": {"electron_mass_mₑ": 0.83, "electron_masses_by_direction_mₑ": {"at 21° from the normal to the bc plane": 0.62, "along b": 0.81, "at 21° from c": 1.3}, "electron_density_of_states_mass_mₑ": 0.92, "effective_density_of_conduction_states_at_300_K_per_cm3": 2.2e+19, "conduction_bottom_at": "zone-boundary point k = (0, 1, 0)", "distance_to_the_next_conduction_band_eV": 0.15, "hole_mass_mₑ": 0.76, "hole_masses_by_direction_mₑ": {"along a": 0.47, "along b": 0.65, "normal to the ab plane": 4.1}, "hole_density_of_states_mass_mₑ": 1.2, "effective_density_of_valence_states_at_300_K_per_cm3": 3.1e+19, "valence_top_at": "Γ", "distance_to_the_next_valence_band_eV": 0.0}, "structure": {"cell": {"a": 6.955, "b": 12.064, "c": 7.246, "beta": 108.9}, "sites": [["Na", "2a", 0, 0, 0], ["Na", "2d", 0, 0.5, 0.5], ["Na", "4g", 0, 0.3421, 0], ["Zr", "4h", 0, 0.1685, 0.5], ["Se", "4i", 0.2157, 0, 0.7239], ["Se", "8j", 0.2441, 0.18, 0.2748]], "relaxed_in": "r²SCAN", "starting_structure": "a measured one from the Crystallography Open Database"}, "ground_state": {"method": "r²SCAN", "program": "dft", "energy_above_hull_meV_per_atom": 0, "magnetic_order": "none"}, "run_times": {"this_property": ["r²SCAN single point with band energies, 6 runs (12 atoms, 36 k-points): from 5 s (bands at 63 k-points) to 20 s (bands at 320 k-points) on 16 vCPUs (AMD EPYC), summing to 80 s.", "BoltzTraP2, band interpolation and Boltzmann transport (12 atoms, 6 bands, 698 irreducible k-points): 28 s on 4 vCPUs (AMD EPYC).", "Together these used 23 vCPU-minutes."]}}